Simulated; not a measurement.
{"formula": "Mn3Cr2O8", "space_group": "C2/m", "property": "magnetic ordering temperature, exchange couplings and magnons", "method": {"name": "r²SCAN linear response, with a classical Monte Carlo", "program": "The DFT code and UppASD 6.0.2"}, "notes": ["The spins are turned slightly, with all the electrons free to relax, and the energy is mapped on E = −Σ J e·e over pairs of unit vectors, so a positive J favours parallel spins.", "The magnons are from linear spin-wave theory without anisotropy.", "The response leaves out the U with which the crystal was relaxed.", "The Curie–Weiss temperature is much rougher than an ordering temperature, and can have the wrong sign where couplings compete.", "A coupling's neighbours are the number of such pairs that an atom of its first site has, on average.", "An element's sites are numbered as they come in the structure.", "The remaining notes are on the crystal's structure and ground state.", "In our tests on oxides, the gap in r²SCAN with a U missed measured ones by 0.5 eV on average, and was about as often too wide as too narrow.", "r²SCAN+U can choose the wrong magnetic order, or give one to a crystal that really has none."], "caution": "Some of these results are doubtful; see the notes after them.", "values": {"neel_temperature_K": null, "mean_field_temperature_K": 273, "curie_weiss_temperature_K": -233, "model_keeps_the_order": true, "magnon_bandwidth_meV": 65, "fastest_magnon_speed_km_per_s": 13, "slowest_magnon_speed_km_per_s": 3.0, "mean_spins_with_what_they_induce_μB": {"Mn1": 2.97, "Mn2": 3.9, "Cr": 2.79}, "chief_couplings": [{"pair": "Mn1–Cr", "distance_Å": 2.58, "neighbours": 2, "spins": "opposed", "J_meV": -26.4}, {"pair": "Mn1–Cr", "distance_Å": 3.54, "neighbours": 4, "spins": "parallel", "J_meV": 5.4}, {"pair": "Mn2–Mn2", "distance_Å": 2.8, "neighbours": 1, "spins": "opposed", "J_meV": -44.0}, {"pair": "Mn2–Mn2", "distance_Å": 2.93, "neighbours": 1, "spins": "opposed", "J_meV": -12.4}, {"pair": "Cr–Cr", "distance_Å": 2.91, "neighbours": 2, "spins": "opposed", "J_meV": -13.2}, {"pair": "Mn1–Mn2", "distance_Å": 2.95, "neighbours": 2, "spins": "parallel", "J_meV": 8.5}, {"pair": "Mn1–Mn2", "distance_Å": 2.95, "neighbours": 2, "spins": "opposed", "J_meV": 6.0}, {"pair": "Mn2–Cr", "distance_Å": 3.41, "neighbours": 2, "spins": "half opposed", "J_meV": -3.4}, {"pair": "Mn2–Cr", "distance_Å": 3.74, "neighbours": 2, "spins": "half opposed", "J_meV": -9.6}]}, "structure": {"cell": {"a": 9.319, "b": 5.73, "c": 5.111, "beta": 85.35}, "sites": [["Mn", "2a", 0, 0, 0], ["Mn", "4h", 0, 0.256, 0.5], ["Cr", "4i", 0.2772, 0, 0.9873], ["O", "4i", 0.1025, 0, 0.3048], ["O", "4i", 0.3957, 0, 0.6685], ["O", "8j", 0.1351, 0.2254, 0.857]], "relaxed_in": "r²SCAN+U (U = 1.7 eV on Mn and 1 eV on Cr)", "starting_structure": "a calculated one from the Open Quantum Materials Database"}, "ground_state": {"method": "r²SCAN+U", "program": "dft", "energy_above_hull_meV_per_atom": 56, "magnetic_order": "antiferromagnetic"}, "notes_on_the_results": {"notes": ["In this calculation it is an insulator.", "All of one atom's couplings add up to: Mn1 +86.7, Mn2 +65.1, Cr +66.0 meV. In such a sum each counts as positive where it favours this order. The model fades them out between 7 and 14 Å, and each sum is of the faded ones, though the chief couplings are given whole. Pairs that the crystal's symmetry relates have different couplings in this order, which no Heisenberg model on a rigid lattice would give. One cause may be that the order strains the cell, so that the pairs' lengths differ from those listed by up to 0.02 Å. The couplings are therefore averaged for all but the magnons, and then add up to: Mn1 +81.7, Mn2 +60.7, Cr +64.2 meV. In the model, parallel spins lie 63 meV per spin above this order, with the structure held.", "This order isn't quite stable in the model, but cooling it in UppASD finds nothing that is lower by a thousandth of its energy.", "In a classical Monte Carlo (UppASD) it orders at 135 K, against 273 K in mean field. In one direction the order has next to no stiffness, so the Monte Carlo's figure depends much on the shape of the sample that was simulated, and isn't given as a value.", "The response is on a k-mesh of 80 points, with a smearing of 0.05 eV.", "With the same couplings, quantum spins that all had one S would have mean-field and Curie–Weiss temperatures (S + 1)/S times as large as these classical ones. But the model's moments differ in size, and if the real spins do too, no such factor holds.", "For Cr, Mn, Fe and Ni, r²SCAN's couplings are usually too strong (judging by Alaei et al., arXiv:2504.15764). Classical spins order too low, which partly hides that in the temperature.", "The remaining notes are on the crystal's structure and ground state.", "In its magnetic order, a distortion strains the crystal by up to 0.3% and shifts atoms by up to 0.02 Å, which is averaged out in the structure that is given."]}, "run_times": {"this_property": ["r²SCAN single point (26 atoms, 60 k-points, spin-polarised, light settings): 26 s on 16 vCPUs (AMD EPYC).", "r²SCAN single point with exchange couplings (26 atoms, 80 k-points, spin-polarised): 3.8 min on 16 vCPUs (Intel Xeon).", "UppASD, classical Heisenberg Monte Carlo temperature scan with the model's ground state and spin waves (10 spins and 2,140 couplings per cell, supercells of some thousands of spins): 4.8 min on 2 vCPUs (AMD EPYC).", "Together these used 77 vCPU-minutes."]}}